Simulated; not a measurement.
{"material": "amorphous Al₆₇B₁₇Ge₁₆ oxide", "family": "silicate glasses and oxynitrides", "design": {"base": "Al", "second": "Ge", "second_percent": 16, "third": "B", "third_percent": 17, "fourth": null, "fourth_percent": 0, "nitrogen": 0}, "nominal_atomic_percent": {"Al": 25.97, "B": 6.59, "Ge": 6.2, "O": 61.24}, "method": "One cell of this glass, which learned potentials quenched from the melt and DFT then relaxed. One cell's values scatter about the glass's. Springs kept the hot anions from pairing. So fast a quench leaves more disorder than a real glass has, and the composition may really crystallise or unmix. VASP then calculated the cells in r²SCAN+rVV10 at one k-point, without spin. A cell counts as relaxed if no force is over 0.15 eV/Å. A learned potential proposes how the ions follow a strain or a field, and directions in which it slides are pinned. That can leave one cell's modulus a fifth too high. The moduli are Voigt's averages, an upper bound. Neighbours are counted within 1.32 times the cation's usual distance to its three nearest anions, and their means are over the cations. The mean bond length averages each kind of bond's median. The formation energy is from the elements' crystals and molecules, whose runs had their own cutoff and k-meshes, with no correction. The electrons' responses are plain r²SCAN's. The spectrum is of independent electrons on a finer mesh, with the empty bands raised by HSE06's shift. Tauc's line is fitted where α is 30,000 to 200,000 per cm, and no gap is given where it ends well below the cells' lowest transitions. The index is at 633 nm, from ε∞ in a finite field, with that spectrum's dispersion.", "check_against_measurements": {"summary": "Against measurements on dense films and bulk glasses of oxides and oxynitrides, this method's mean error, and its root-mean-square error in a change, were: density 1% low and 5% (45 cases); Young's modulus 18% low and 21% (29 cases); index 1% high and 3% (34 cases); dielectric constant κ 3% low and 37% (76 cases); Tauc gap 13% low and 23% (31 cases, and 1 with no value). Over amorphous materials of all sorts, they were 1% high and 2% for 50 bond lengths, and 1% high and 13% for 53 coordination numbers. No formation energy or thermal conductivity was compared.", "properties": {"density": {"bar": "met", "least_change_taken_as_resolved": "12%"}, "Young's modulus": {"bar": "missed, with an error in a change of 21% (23% among films), against a bar of 11% and 64% for predicting no change", "least_change_taken_as_resolved": "26%"}, "refractive index": {"bar": "missed, with an error in a change of 4.1% among films, against a bar of 3.5% and 19% for predicting no change", "least_change_taken_as_resolved": "7%"}, "dielectric constant κ": {"bar": "missed, with an error in a change of 37% (45% among films), against a bar of 15% and 90% for predicting no change", "least_change_taken_as_resolved": "45%"}, "Tauc gap": {"bar": "missed, with an error in a change of 23%, against a bar of 9% and 39% for predicting no change", "least_change_taken_as_resolved": "26%"}, "mean bond length": {"bar": "missed, with an error in a change of 2.7% among films, against a bar of 2% and 22% for predicting no change", "least_change_taken_as_resolved": "4%"}, "mean coordination number": {"bar": "missed, with an error in a change of 13% (15% among films), against a bar of 10% and 69% for predicting no change", "least_change_taken_as_resolved": "17%"}}}, "atoms_in_the_cell": {"Al": 27, "B": 7, "Ge": 6, "O": 63}, "density_g_per_cm3": 3.136, "youngs_modulus_gpa": 109.797, "mean_coordination": 4.15, "mean_bond_length_angstrom": 1.745, "formation_energy_ev_per_atom": -2.834, "static_dielectric_constant": 7.446, "refractive_index": 1.643, "tauc_gap_ev": 5.146, "bulk_modulus_gpa": 90.557, "shear_modulus_gpa": 42.297, "electronic_dielectric_constant": 2.658, "hse06_gap_between_levels_at_gamma_ev": 5.476, "failures": [], "structure_from_the_learned_potential": {"cubic_cell_side_angstrom": 10.596, "positions_angstrom": {"Al": [[10.534, 3.631, 7.675], [8.355, 5.763, 6.459], [8.209, 0.338, 9.105], [9.873, 4.567, 4.044], [0.726, 6.247, 6.28], [1.07, 2.048, 9.947], [5.856, 9.349, 3.671], [9.641, 8.33, 7.872], [2.468, 10.552, 5.495], [8.571, 1.885, 3.689], [7.761, 6.556, 9.295], [9.602, 1.055, 1.312], [2.362, 8.119, 7.048], [1.138, 1.988, 2.82], [2.385, 4.321, 3.38], [6.438, 9.145, 0.422], [9.387, 8.521, 0.03], [5.69, 4.729, 7.693], [10.293, 8.884, 2.562], [9.807, 10.345, 5.467], [6.866, 1.684, 0.646], [5.959, 4.653, 10.583], [3.965, 1.687, 1.861], [6.794, 4.25, 4.831], [7.775, 2.105, 6.609], [8.764, 3.328, 9.622], [7.063, 9.667, 6.39]], "B": [[1.476, 7.951, 4.25], [0.849, 1.279, 7.276], [6.791, 7.091, 4.394], [6.15, 5.626, 2.602], [3.936, 8.004, 9.983], [3.455, 5.468, 5.947], [9.867, 6.145, 1.779]], "Ge": [[5.136, 1.413, 4.841], [4.515, 9.608, 8.217], [0.107, 5.613, 9.717], [2.998, 5.614, 0.579], [2.792, 9.83, 2.786], [4.309, 2.162, 9.447]], "O": [[6.963, 0.116, 10.346], [8.844, 9.344, 6.563], [6.47, 5.64, 1.306], [9.268, 9.561, 9.121], [9.823, 9.369, 4.082], [8.716, 1.195, 5.333], [7.394, 0.674, 7.565], [0.721, 3.65, 3.623], [0.934, 2.555, 6.808], [9.883, 5.212, 5.726], [10.414, 5.301, 0.885], [1.88, 5.651, 9.851], [9.822, 7.529, 1.537], [7.918, 1.564, 2.053], [0.661, 1.714, 1.024], [3.008, 4.718, 4.937], [2.521, 5.582, 2.223], [4.257, 4.48, 0.226], [2.557, 6.384, 6.555], [3.205, 0.122, 1.384], [8.344, 7.022, 7.651], [0.795, 0.943, 8.577], [7.647, 7.947, 10.415], [5.191, 3.296, 8.505], [0.585, 7.873, 7.119], [3.217, 9.675, 6.951], [8.817, 5.139, 9.517], [10.097, 1.359, 3.078], [0.315, 5.329, 7.843], [4.108, 9.312, 3.763], [8.403, 3.552, 4.244], [6.192, 10.582, 5.035], [3.333, 8.118, 8.732], [6.099, 6.886, 3.249], [2.767, 2.766, 2.548], [8.974, 1.579, 10.204], [1.916, 0.468, 3.75], [5.081, 1.915, 0.495], [4.946, 8.956, 10.036], [3.714, 7.249, 0.449], [8.881, 2.915, 7.784], [9.356, 5.752, 2.941], [0.786, 0.271, 6.261], [0.055, 3.474, 9.498], [2.04, 8.745, 5.19], [6.437, 9.44, 2.085], [7.15, 3.285, 10.452], [2.721, 2.463, 9.935], [0.91, 6.783, 4.521], [10.157, 7.357, 9.509], [7.189, 4.453, 6.726], [6.22, 5.695, 9.107], [5.155, 1.497, 3.12], [3.631, 1.306, 5.621], [4.527, 0.69, 8.582], [4.714, 5.386, 6.443], [6.783, 8.348, 4.891], [5.904, 4.52, 3.362], [6.312, 2.582, 5.507], [5.933, 8.944, 7.506], [1.514, 8.503, 2.868], [9.798, 9.887, 1.175], [7.432, 6.05, 4.985]]}}, "structure_relaxed_by_dft": {"cubic_cell_side_angstrom": 10.597, "positions_angstrom": {"Al": [[10.517, 3.64, 7.66], [8.351, 5.786, 6.455], [8.216, 0.335, 9.108], [9.869, 4.562, 4.054], [0.732, 6.249, 6.282], [1.063, 2.053, 9.946], [5.864, 9.364, 3.674], [9.647, 8.332, 7.878], [2.464, 10.558, 5.492], [8.566, 1.878, 3.689], [7.765, 6.556, 9.299], [9.604, 1.059, 1.314], [2.36, 8.132, 7.055], [1.134, 1.989, 2.821], [2.379, 4.318, 3.386], [6.446, 9.147, 0.425], [9.396, 8.521, 0.031], [5.693, 4.735, 7.699], [10.297, 8.878, 2.557], [9.808, 10.332, 5.463], [6.866, 1.681, 0.642], [5.97, 4.653, 10.59], [3.968, 1.695, 1.864], [6.796, 4.249, 4.848], [7.776, 2.079, 6.61], [8.758, 3.328, 9.615], [7.066, 9.656, 6.385]], "B": [[1.477, 7.951, 4.25], [0.838, 1.285, 7.265], [6.793, 7.099, 4.386], [6.148, 5.625, 2.611], [3.93, 8.006, 9.992], [3.453, 5.469, 5.953], [9.867, 6.134, 1.779]], "Ge": [[5.13, 1.422, 4.858], [4.516, 9.613, 8.217], [0.118, 5.605, 9.71], [3.003, 5.61, 0.585], [2.799, 9.83, 2.782], [4.306, 2.171, 9.449]], "O": [[6.968, 0.114, 10.345], [8.846, 9.338, 6.564], [6.493, 5.625, 1.317], [9.275, 9.562, 9.125], [9.837, 9.345, 4.087], [8.71, 1.176, 5.329], [7.397, 0.658, 7.572], [0.714, 3.648, 3.625], [0.907, 2.56, 6.785], [9.88, 5.221, 5.73], [10.412, 5.289, 0.879], [1.894, 5.638, 9.848], [9.826, 7.523, 1.536], [7.922, 1.571, 2.047], [0.656, 1.726, 1.024], [2.99, 4.714, 4.946], [2.518, 5.581, 2.23], [4.27, 4.478, 0.239], [2.565, 6.401, 6.557], [3.21, 0.131, 1.379], [8.35, 7.031, 7.658], [0.793, 0.954, 8.571], [7.652, 7.947, 10.419], [5.197, 3.297, 8.501], [0.582, 7.876, 7.117], [3.214, 9.69, 6.951], [8.817, 5.137, 9.508], [10.096, 1.355, 3.083], [0.332, 5.33, 7.838], [4.117, 9.319, 3.766], [8.402, 3.543, 4.255], [6.186, 10.587, 5.045], [3.32, 8.13, 8.739], [6.079, 6.894, 3.252], [2.763, 2.768, 2.546], [8.975, 1.58, 10.202], [1.92, 0.47, 3.747], [5.085, 1.914, 0.498], [4.958, 8.949, 10.037], [3.702, 7.257, 0.464], [8.87, 2.914, 7.773], [9.354, 5.736, 2.94], [0.775, 0.269, 6.249], [0.049, 3.475, 9.485], [2.045, 8.749, 5.188], [6.451, 9.456, 2.088], [7.151, 3.283, 10.45], [2.714, 2.465, 9.934], [0.911, 6.78, 4.52], [10.166, 7.356, 9.51], [7.186, 4.484, 6.732], [6.224, 5.697, 9.116], [5.154, 1.508, 3.132], [3.618, 1.318, 5.63], [4.552, 0.697, 8.586], [4.713, 5.375, 6.446], [6.797, 8.36, 4.885], [5.898, 4.524, 3.385], [6.315, 2.586, 5.534], [5.924, 8.933, 7.488], [1.513, 8.505, 2.86], [9.803, 9.888, 1.175], [7.444, 6.06, 4.974]]}}, "run_times": ["melt and quench on the learned potential PET-MAD-S 1.6 (with VASP's single points, to correct its pressure), 6 runs (98 to 103 atoms): 6,114 to 6,557 s each on 4 vCPUs (AMD EPYC).", "r²SCAN+rVV10 relaxation in VASP, 6 runs (98 to 103 atoms): 324 to 2,137 s each on 16 vCPUs (AMD EPYC, Intel Xeon).", "r²SCAN response to a field in VASP, 4 runs (98 to 103 atoms): 1,024 to 1,337 s each on 16 vCPUs (AMD EPYC).", "r²SCAN+rVV10 force constants in VASP, 4 runs (98 to 103 atoms): 734 to 1,047 s each on 16 vCPUs (AMD EPYC, Intel Xeon).", "r²SCAN+rVV10 elastic constants in VASP, 6 runs (98 to 103 atoms): 1,377 to 1,856 s each on 16 vCPUs (AMD EPYC, Intel Xeon).", "HSE06 levels in VASP, 4 runs (98 to 103 atoms): 155 to 209 s each on 16 vCPUs (AMD EPYC).", "r²SCAN optical spectrum in VASP, 4 runs (98 to 103 atoms): 338 to 649 s each on 16 vCPUs (AMD EPYC, Intel Xeon)."]}